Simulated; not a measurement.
{"formula": "EuRu(PO4)2", "space_group": "C2/m", "property": "relaxed structure and formation energy", "method": {"name": "r²SCAN", "program": "dft", "known_error": "On oxides and halides in our tests, it missed measured formation enthalpies by 0.07 eV per atom and volumes by 1% on average. Its competing phases and elements may have used any of our builds. Put on one zero, their energies agreed within 0.13 meV per atom in nine of ten, but about one magnetic run in fifty ended in another state."}, "notes": ["A learned potential took the relaxation's first steps, and DFT finished it. No distortion of lower symmetry was looked for, except any that an order of spins or orbitals brings, so the crystal may be unstable against one.", "The hull is built from a list of measured and predicted phases of these elements, in the same method. Most of those were relaxed by a learned potential and then loosely by DFT, which in a few left the potential's cell as it was.", "In our tests the cohesive energies of 22 transition metals missed by 0.4 eV per atom on average, and a compound carries its elements' errors in proportion.", "The states at the Fermi level are averaged over about 0.1 eV.", "A label such as O1 counts that element's sites, in the structure's order.", "Our list of phases has no other structure of this formula, so none was compared.", "r²SCAN can make the volume of a compound of divalent Eu 5% too small. It also binds trivalent Eu too weakly, by about 0.6 eV for each Eu atom beyond its usual error, in our test against measurement.", "The calculation leaves out spin–orbit coupling, which is strong on Ru, and can change or remove the moments, and with them the order and any gap.", "r²SCAN can give a metal moments that are too large, or that the real one lacks, and can choose the wrong order."], "caution": "Some of these results are doubtful; see the notes after them.", "values": {"formation_energy_eV_per_atom": -2.367, "energy_above_hull_meV_per_atom": 12, "cohesive_energy_eV_per_atom": 5.53, "band_gap_eV": 0.0, "states_at_fermi_level_per_eV_per_atom": 0.67, "unenhanced_sommerfeld_coefficient_mJ_per_K2_per_mol_of_atoms": 1.58, "density_g_per_cm3": 4.93, "volume_Å3_per_atom": 12.44, "magnetic_order": "antiferromagnetic", "kind_of_order_is_decided_in_this_method": false, "net_moment_μB_per_formula_unit": 0.0, "dimensions_of_bonding": 3, "is_polar": false, "nearest_neighbours_Å": {"P–O": 1.52, "Ru–O": 1.95, "Eu–O": 2.47}, "neighbours": {"Eu": "10 O (2 at 2.47, 4 at 2.48 and 4 at 3.13 Å)", "Ru": "6 O (2 at 1.95 and 4 at 2.04 Å) [RuO₆ octahedron, angles 82 to 98°]", "P": "4 O (1 at 1.52, 1 at 1.53 and 2 at 1.56 Å)", "O1": "1 P at 1.53 Å and 1 Ru at 1.95 Å (P–O–Ru 136°)", "O2": "1 P at 1.52 Å and 3 Eu (1 at 2.47 and 2 at 3.13 Å)", "O3": "1 P at 1.56 Å, 1 Ru at 2.04 Å (P–O–Ru 130°) and 1 Eu at 2.48 Å"}, "shortest_distances_of_other_pairs_Å": {"Eu–P": 3.43, "Eu–Ru": 3.6}, "lowest_mixture_of_other_formulas": [{"formula": "Eu2P3O10", "space_group": "Cm", "share_of_atoms": 0.625, "formation_energy_eV_per_atom": -2.863, "structure_is_by_analogy": true}, {"formula": "RuP2O7", "space_group": "P-1", "share_of_atoms": 0.208, "formation_energy_eV_per_atom": -1.935, "structure_is_from": "OQMD"}, {"formula": "RuO2", "space_group": "P4_2/mnm", "share_of_atoms": 0.156, "formation_energy_eV_per_atom": -1.193, "structure_is_from": "the Materials Project"}, {"formula": "Ru", "share_of_atoms": 0.01}], "energy_above_that_mixture_meV_per_atom": 12}, "structure": {"cell": {"a": 7.911, "b": 5.251, "c": 7.205, "beta": 93.65}, "sites": [["Eu", "2a", 0, 0, 0], ["Ru", "2c", 0, 0, 0.5], ["P", "4i", 0.3686, 0, 0.7196], ["O", "4i", 0.2456, 0, 0.5473], ["O", "4i", 0.2956, 0, 0.9093], ["O", "8j", 0.0195, 0.2564, 0.2893]], "relaxed_in": "r²SCAN", "before_relaxation": {"source": "a calculated one from the Open Quantum Materials Database", "space_group": "C2/m", "cell": {"a": 7.804, "b": 5.227, "c": 7.098, "beta": 93.99}, "sites": [["Eu", "2a", 0, 0, 0], ["Ru", "2c", 0, 0, 0.5], ["P", "4i", 0.3731, 0, 0.7232], ["O", "4i", 0.2487, 0, 0.5435], ["O", "4i", 0.3006, 0, 0.9146], ["O", "8j", 0.0119, 0.2561, 0.2901]]}}, "notes_on_the_results": {"notes": ["Through its 10 O, Eu shares edges with 6 Eu, 2 Ru and 4 P, and corners with 2 P. Through its 6 O, Ru shares edges with 2 Eu, and corners with 6 P. Through its 4 O, P shares edges with 2 Eu, and corners with 1 Eu and 3 Ru.", "The formation energy is relative to distorted bcc Eu (antiferromagnetic in r²SCAN), hcp Ru, black P (measured enthalpies usually start from red P or else from white P, which lies higher) and O₂ molecules.", "Its Eu has a moment of about 6 μB, which marks it as trivalent, or nearly so. The real trivalent ion has no moment in its ground state, since its orbital moment, which is left out here, cancels its spin. r²SCAN also puts its one empty majority-spin 4f level at or just above the Fermi level, which closes any real gap or makes it far too narrow.", "The magnetic order is undecided, since the lowest states are too close to rank with confidence.", "Any gap is under 0.05 eV. Its Fermi level lies about 0.1 eV below a gap of about 0.3 eV, with 2 holes between them for every 24 atoms. r²SCAN puts europium's filled 4f states too high, which often closes a gap. In that functional the crystal's electrons nearly fill whole bands, so the real one may well be a semiconductor."]}, "run_times": {"relaxation_and_ground_state": ["The learned potential PET-OMat, first guess at the structure, which DFT may not use (12 atoms): 14 s on 4 vCPUs (AMD EPYC).", "r²SCAN single point (12 atoms, 64 k-points, spin-polarised): 17 s on 4 vCPUs (Intel Xeon).", "r²SCAN single point, 16 runs (spin-polarised): from 6 s (12 atoms, 240 k-points, light settings) to 67 s (24 atoms, 363 k-points) on 16 vCPUs, summing to 6.9 min.", "r²SCAN relaxation, 2 runs (12 atoms, 288 k-points, spin-polarised): 19 s (7 steps) and 39 s (6 steps) on 16 vCPUs (Intel Xeon).", "r²SCAN single point with band energies (24 atoms, 363 k-points, bands at 234 k-points, spin-polarised): 72 s on 16 vCPUs (AMD EPYC).", "Together these used 2.5 vCPU-hours."]}}